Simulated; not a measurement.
{"formula": "CaAl12", "space_group": "I4/mmm", "property": "electric field gradients and quadrupole couplings", "method": {"name": "r²SCAN", "program": "dft", "known_error": "In our tests on 74 crystals, 83 quadrupole couplings of various elements lay typically 10% from the measured ones, and within 25% four times in five, though small ones can be far off."}, "notes": ["The gradients are for atoms at rest. Vzz is the tensor's principal value of largest size. A coupling is the size of eQVzz/h, for the isotope's tabulated quadrupole moment Q (Stone, IAEA, INDC(NDS)-0833, 2021). A site's number counts its element's sites in the structure's order."], "caution": "Some of these results are doubtful; see the notes after them.", "values": {"sites": {"Ca": {"Vzz_1e21_V_per_m2": null}, "Al1": {"Vzz_1e21_V_per_m2": -0.76, "asymmetry": 0.25, "Vzz_axis": "at 27° to its shortest bond (to Al)", "isotope": "27Al", "quadrupole_coupling_size_MHz": 2.68, "highest_NQR_line_MHz": 0.794}, "Al2": {"Vzz_1e21_V_per_m2": 1.25, "asymmetry": 0.34, "Vzz_axis": "along c", "isotope": "27Al", "quadrupole_coupling_size_MHz": 4.44, "highest_NQR_line_MHz": 1.3}, "Al3": {"Vzz_1e21_V_per_m2": 1.13, "asymmetry": 0.52, "Vzz_axis": "at right angles to c", "isotope": "27Al", "quadrupole_coupling_size_MHz": 4.0, "highest_NQR_line_MHz": 1.14}}}, "structure": {"cell": {"a": 9.274, "c": 5.332}, "sites": [["Ca", "2a", 0, 0, 0], ["Al", "8f", 0.25, 0.25, 0.25], ["Al", "8i", 0.3547, 0, 0], ["Al", "8j", 0.2788, 0.5, 0]], "relaxed_in": "r²SCAN", "starting_structure": "a calculated one from the Alexandria database"}, "ground_state": {"method": "r²SCAN", "program": "dft", "energy_above_hull_meV_per_atom": 40, "magnetic_order": "none"}, "notes_on_the_results": {"notes": ["In 10²¹ V/m², Vzz comes out as −0.04 (asymmetry 0.00) at Ca. That isn't given as a value, since it changes much with the k-points.", "By Löwdin's projections, Al1's p orbital along the axis of Vzz holds 0.70 electrons, and the two across it 0.73 each on average; Al2's p orbital along the axis of Vzz holds 0.62 electrons, and the two across it 0.69 each on average; Al3's p orbital along the axis of Vzz holds 0.70 electrons, and the two across it 0.71 each on average. These counts move charge from anions to cations, so they compare only between sites with like neighbours, and to about 0.03 electron. In our tests an imbalance of under 0.2 electron followed the gradient poorly."]}, "run_times": {"this_property": ["r²SCAN single point with electric field gradients (13 atoms, 864 k-points): 6 s on 16 vCPUs (AMD EPYC).", "r²SCAN single point with electric field gradients (13 atoms, 384 k-points): 8 s on 4 vCPUs (AMD EPYC).", "r²SCAN single point (13 atoms, 384 k-points): 13 s on 4 vCPUs (AMD EPYC).", "Together these used 3.0 vCPU-minutes."]}}